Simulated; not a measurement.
{"formula": "LaMnPt2", "space_group": "R-3m", "property": "optical response and colour of a metal", "method": {"name": "r²SCAN", "program": "dft", "known_error": "In our tests on 21 metals, its reflectance near 633 nm missed the measured one by 4 percentage points in the median, but by 19 to 28 in copper, TiN and AuAl₂, and in an earlier test by 38 in VN."}, "notes": ["The spectrum is that of independent particles, without local fields or spin–orbit coupling. The free electrons' damping isn't calculated, but taken as 0.1 eV. The transitions between bands are smeared by 0.1 eV, and their lifetimes, which would smooth peaks and dips, are left out.", "A reflectance is a flat surface's at normal incidence, and the colour is that of its mirror reflection in daylight. They and ε are means over polarisations. The film is free-standing and has that mean ε, and the sunlight is AM1.5G. The sphere is far smaller than the wavelength, and a value for a range is a mean over photon energy.", "The lowest plasmon is taken as the first energy at which ε₁ rises through zero with an ε₂ under 2, or under 5 if that zero is sharp. The strongest peak of energy loss can lie far higher. Over 8 eV ε₁ often grazes zero, so the plasmon can be many eV wide, and another zero could have counted. Its energy hasn't been tested against measurement.", "The remaining notes are on the crystal's structure and ground state.", "r²SCAN can give a metal moments that are too large, or that the real one lacks, and can choose the wrong order."], "caution": "Some of these results are doubtful; see the notes after them.", "structure": {"cell": {"a": 4.404, "c": 15.14}, "sites": [["La", "3a", 0, 0, 0], ["Mn", "3b", 0, 0, 0.5], ["Pt", "6c", 0, 0, 0.2103]], "relaxed_in": "r²SCAN", "starting_structure": "a calculated one from the Alexandria database"}, "values": {"unscreened_plasma_energy_of_free_electrons_eV": 3.43, "polarisation_of_plasmon_and_onset": "across c", "lowest_plasmon_eV": 10.03, "interband_onset_eV": null, "reflectance_percent": {"450 nm": 50, "550 nm": 50, "633 nm": 51, "650 nm": 52}, "permittivity_at_633_nm": {"ε1": 0.35, "ε2": 18}, "interband_ε2": {"0.5 eV": 59, "0.75 eV": 47, "1 eV": 36, "1.25 eV": 27, "1.5 eV": 21, "2 eV": 18, "3 eV": 15, "5 eV": 7.7}, "colour_CIELAB": {"L*": 76, "a*": 1, "b*": 0, "C*": 2}, "sunlight_absorbed_by_an_opaque_piece_percent": 44, "daylight_through_a_10_nm_film_percent": 26, "width_of_hyperbolic_range_eV": null, "absorption_of_a_small_sphere_in_water_um2_per_um3": {"400 to 700 nm": 14, "700 to 1350 nm": 5.6}, "mean_interband_ε2_from_800_to_2500_nm": 37}, "ground_state": {"method": "r²SCAN", "program": "dft", "energy_above_hull_meV_per_atom": 39, "magnetic_order": "antiferromagnetic"}, "notes_on_the_results": {"notes": ["The free electrons' plasma energy is 3.43 eV (3.7 across c and 2.9 along c). The plasmon is given for light polarised across c, where the crystal conducts best. With the transitions between bands, the lowest plasmon lies at 10.03 eV, where that polarisation's ε₁ rises through zero and ε₂, with the free electrons' part, is 1.9.", "For light polarised across c, the ε₂ of the transitions between bands is already over 1 at 0.3 eV, the lowest energy that is looked at, so no onset is given. A clear window, in which it stays under 1 just above the plasmon, is looked for only where the plasmon lies under 5 eV.", "At 633 nm, by axis, ε is −2.1 + 21i across c and 5.3 + 12i along c. Depending on the polarisation, the reflectance runs from 40 to 58%, a contrast of 18 points.", "The absorption of a small sphere of it in water has no strong, clear peak between 0.5 and 5 eV, but rises to 69 μm² per μm³ by 5 eV. The sphere's plasmon needs ε₁ near −3.5 and a small ε₂.", "From 0.46 eV to 4.35 eV, ε₁ is negative for one polarisation and positive for another. But to count as hyperbolic it has to be larger in size than ε₂ in both, and no such range is 0.05 eV wide. Within that stretch it comes nearest at 3.00 eV, where ε is −4.1 + 15i across c and 5.4 + 16i along c.", "These are the figures of the magnetic order that is given, and can change much with that order. The plasma energy and colour can be far off if the moments are false. Its magnetic order, with its orbitals, has less symmetry than the structure, and so adds to any difference between polarisations. Domains, or warmth, would average that part out. r²SCAN misplaces the f levels of La, so the transitions from or to them are unreliable.", "The order of its spins splits polarisations that the structure makes alike, so its contrast between polarisations and any hyperbolic range may owe something to that order, and aren't given as values.", "The remaining notes are on the crystal's structure and ground state.", "In its magnetic order, a distortion strains the crystal by up to 0.3% and shifts atoms by up to 0.01 Å, which is averaged out in the structure that is given."]}, "run_times": {"this_property": ["r²SCAN single point with independent-particle optics (8 atoms, 576 k-points, 167 bands, k·p interpolation between the k-points, spin-polarised): 2.2 min on 16 vCPUs (AMD EPYC)."]}}